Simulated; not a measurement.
{"property": "adsorption energy", "adsorbate": "HfI4", "adsorbate_name": "hafnium tetraiodide", "adsorbate_formula": "HfI4", "surface": "TiN(111), with a full layer of NH in the places of the next N", "series": ["Adsorption of compounds of Hf on TiN(111), with a full layer of NH in the places of the next N, changing the ligands", "Adsorption of the compounds MI4 on TiN(111), with a full layer of NH in the places of the next N, changing the central atom M", "Adsorption of HfI4 on TiN(111), changing how the surface is ended"], "definition": "The energy of the slab with one adsorbate, less those of the relaxed clean slab and the free adsorbate, so that a negative one means binding. It has no zero-point, thermal or spin–orbit term.", "method": "Plane-wave PAW DFT, with a dipole correction and Gaussian smearing of 0.2 eV, extrapolated to none. r²SCAN+rVV10 relaxed the slabs at a cutoff of 570 eV with a shifted 2×2 mesh, and their energies are single points with a shifted 3×3 mesh. rev-vdW-DF2 and vdW-DF2 each relaxed the lowest structure and its references again, with no search of its own (so a looser form may be lower in it) and with the slab scaled to its own lattice, at 510 eV (570 for vdW-DF2). The free adsorbate is in a box, at Γ with 0.01 eV of smearing. The DFT code's cutoffs are the middle of a smooth edge, and its single points have its search for lower electronic states. The slab's runs have no spin.", "slab": "The slab was cut from the bulk crystal, with 7 atomic layers, of which 4 are Ti. The lowest 3 are held at the bulk's places. A held layer of O covers its back. Its cell has 48 Ti, 48 N, 12 H and 12 O, and one adsorbate on one side, which is 1.08 per nm².", "search": "The learned potential PET-MAD with D3 and another learned potential proposed poses from 208 starts and 48 further moves. DFT took a few steps in 7 trials, and went on to relax 2. The search was for the whole molecule, and didn't look for its reactions, whose products may lie much lower. Starts were put in contact, so a barrier may lie between the gas and a structure here.", "known_errors": "This sort of face wasn't checked against measurements. On others r²SCAN+rVV10 mostly bound small adsorbates too strongly, with mean errors of 23% for atoms, radicals and CO on bare metals, 31% for other molecules there and 41% on bare conducting compounds. Against the RPA on its own structures, on Cu, Ru, Mo and TiN, r²SCAN+rVV10 bound molecules more strongly by 0.42 eV on average (44%, in 38 cases), and atoms and radicals by 0.45 eV (12%, in 17). rev-vdW-DF2 did so by 21% and 13%. In 70 random cases, two searches that were at least as thorough as this one differed by over 0.05 eV in five (by up to 1.2 eV, or about 50%), and in a sixth only one of them found a minimum with the molecule whole. So a lower structure is missed in a few per cent or more. In 25 cases, 1.3 to 2 times the area moved the energy by 0.02 eV on average (1%), and 0.19 at most. On ten metallic faces two more held layers moved CO's and O's energies by 0.06 eV on average (2%), and by 0.13 at most.", "notes": ["The full, ordered layer is an idealised ending."], "adsorption_energy_eV": {"r²SCAN+rVV10": -1.91, "rev-vdW-DF2": -1.71, "vdW-DF2": -0.58}, "agreement": "The 3 functionals agree on the sign. They span 1.33 eV, or 70% of r²SCAN+rVV10's value.", "log10_of_the_desorption_rate_per_s": {"about": "Only an estimate, which takes the binding energy for the barrier. Its prefactor of 1e16 per second is assumed, and could be off by two or three powers of ten. Each 0.1 eV of error in the energy is about another, and r²SCAN+rVV10 mostly binds too strongly, so the true rate is probably higher, and may lie outside the range. A reaction may come first.", "150 °C": {"r²SCAN+rVV10": -7, "range_over_the_functionals": [-7, 9]}, "300 °C": {"r²SCAN+rVV10": -1, "range_over_the_functionals": [-1, 11]}}, "in_r²SCAN+rVV10": {"geometry": {"about": "A bond here is a distance within 0.4 Å of the sum of two covalent radii, or 0.3 Å with H.", "binding": "Its Hf is bonded to 3 N of the surface, in a hollow with no atom of the next layer beneath it. It accepts 10 hydrogen bonds.", "bonds_to_the_surface": {"adsorbate Hf (which had bonds to 4 I) to surface N (which had bonds to 1 H and 3 Ti)": {"ang": [2.24, 2.33, 2.34], "bond_index_ICOBI": [0.54, 0.45, 0.45]}}, "hydrogen_bonds_ang": [{"surface N–H···I": 2.32}, {"surface N–H···I": 2.32}, {"surface N–H···I": 2.52}, {"surface N–H···I": 2.52}, {"surface N–H···I": 2.58}, {"surface N–H···I": 2.58}], "height_of_its_lowest_Hf_over_the_outermost_N_ang": 1.7, "its_most_changed_bonds_free_and_adsorbed_ang": {"Hf–I": [[2.661, 3.031], [2.661, 2.972], [2.661, 2.971], [2.661, 2.93]]}, "largest_move_in_the_slab_but_for_H_ang": {"N": 0.14}, "shortest_distance_to_its_periodic_images_ang": 5.09}, "parts_of_the_energy_eV": {"straining_the_slab": 1.48, "straining_the_adsorbate": 4.4, "between_its_periodic_images_without_the_slab": 0.0, "joining_the_two_in_those_shapes": -7.79}, "rVV10's_term_within_the_whole_eV": -0.96, "bader_charges_e": {"net_on_the_adsorbate's_atoms": 0.06, "at_its_closest_bonds_before_and_after": {"adsorbate Hf (which had bonds to 4 I)": [2.0, 2.28], "surface N (which had bonds to 1 H and 3 Ti)": [-1.45, -1.61]}}, "dipole_of_the_free_adsorbate_debye": 0.01, "work_function_clean_and_covered_eV": [2.49, 5.91], "vibrations": {"about": "Harmonic and unscaled. The slab is fixed but for atoms bonded to the adsorbate (unless 6.5 or more times as heavy as their partner), so some modes are partly the slab's. The zero-point change is with all of it fixed. The adsorbed list has only modes with over 12% of their kinetic energy on the adsorbate, so it may lack the Hf–N stretching against the surface, in which mostly the slab's lighter atom moves. Modes against the surface are rough, and those under 100 cm⁻¹ aren't listed.", "free_per_cm": [218, 217, 217, 166], "adsorbed_per_cm": [143, 128, 127, 106], "change_of_zero_point_energy_on_adsorption_eV": 0.01}, "other_relaxed_structures": [{"binding": "Its Hf is bonded to 1 H and 1 N of the surface. It accepts 6 hydrogen bonds. Within the slab 1 Ti–H bond formed.", "closest_bonds": ["adsorbate Hf (which had bonds to 4 I) to surface N (which had bonds to 1 H and 3 Ti), 2.08 Å", "adsorbate Hf (which had bonds to 4 I) to surface H (which had bonds to 1 N), 2.27 Å"], "energy_from_the_same_zero_eV": -1.3}], "structure": {"about": "In Å, from the slab's nearest atom, with z along the outward normal.", "cell_ang": [[10.347, 0.0, 0.0], [-5.174, 8.961, 0.0], [0.0, 0.0, 31.0]], "adsorbate": ["Hf -0.76 -1.33 1.63", "I -2.05 -3.56 3.02", "I 1.57 -2.60 2.95", "I 0.58 0.99 3.05", "I -3.03 0.06 2.96"], "nearest_atoms_of_the_slab": ["N 0.00 0.00 0.00", "H -2.53 -4.38 0.91", "H 0.35 0.61 0.77", "N -0.01 -2.85 0.03", "N -2.46 -1.43 0.03", "H 0.36 -3.40 0.82", "H -3.12 -1.38 0.82", "H 2.60 -1.51 0.92", "H -2.60 1.49 0.92", "H 2.58 -4.36 0.93", "H -5.07 0.06 0.93", "H 2.53 1.55 0.92", "H 0.08 2.97 0.92", "Ti 0.93 -1.43 -1.17", "Ti -1.70 0.09 -1.17", "N -2.56 -4.44 -0.13", "Ti -1.70 -2.94 -1.15", "N 2.64 -1.43 -0.11", "N -2.55 1.57 -0.11", "N 2.61 -4.40 -0.10", "N -5.12 0.06 -0.10", "H 0.03 -5.92 0.93", "H -5.14 -2.93 0.93", "N 2.61 1.55 -0.10", "N 0.04 3.04 -0.10"]}}, "as_the_other_functionals_relaxed_it": {"rev-vdW-DF2": {"lattice_longer_by_percent": 0.1, "binding": "Its Hf is bonded to 3 N of the surface, in a hollow with no atom of the next layer beneath it. It accepts 8 hydrogen bonds.", "bond_from_its_Hf_to_N_ang": 2.24}, "vdW-DF2": {"lattice_longer_by_percent": 2.5, "binding": "Its Hf is bonded to 3 N of the surface, in a hollow with no atom of the next layer beneath it. It accepts 6 hydrogen bonds.", "bond_from_its_Hf_to_N_ang": 2.3}}, "orbital_levels_from_the_vacuum_eV": {"about": "An empty level within 1.2 eV of the vacuum is left out.", "r²SCAN+rVV10": {"free_adsorbate": {"highest_filled": -7.1, "lowest_empty": -3.16}}}, "runs_below": "They are those on the slab with its adsorbate, and any that ran out of memory. The references' had like inputs, and are left out with their warnings. The first steps were stopped after six on purpose, which the DFT code can call a failure.", "run_times": ["relaxations with a learned potential, and not DFT (125 atoms): 20 s on one shared H100.", "search for poses with the learned potential PET-MAD-S 1.6.0 and D3 (125 atoms): 902 s on 16 vCPUs (Intel Xeon).", "r²SCAN+rVV10 first steps from several poses in the DFT code, 2 runs (125 atoms): 910 to 920 s each on 8 vCPUs (AMD EPYC).", "r²SCAN+rVV10 relaxation (125 atoms): 224 s on 8 vCPUs (Intel Xeon).", "r²SCAN+rVV10 forces at displaced structures, for vibrations, in the DFT code (125 atoms): 5,676 s on 8 vCPUs (Intel Xeon).", "run in the DFT code that needed more memory, 2 runs: 398 to 662 s each on 8 vCPUs (AMD EPYC).", "r²SCAN+rVV10 single point (125 atoms): 479 s on 16 vCPUs (AMD EPYC).", "r²SCAN+rVV10 single point (125 atoms): 1,305 s on 8 vCPUs (Intel Xeon).", "rev-vdW-DF2 relaxation (125 atoms): 159 s on 8 vCPUs (AMD EPYC).", "rev-vdW-DF2 single point (125 atoms): 108 s on 8 vCPUs (AMD EPYC).", "vdW-DF2 relaxation (125 atoms): 297 s on 8 vCPUs (Intel Xeon).", "vdW-DF2 single point (125 atoms): 88 s on 16 vCPUs (AMD EPYC)."]}